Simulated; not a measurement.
{"formula": "C4H10N4O2", "space_group": "P2_1/c", "property": "relaxed structure and formation energy", "method": {"name": "r²SCAN+rVV10", "program": "dft", "known_error": "On molecular and organic crystals with hydrogen in our tests, none with a Hubbard U, it put 14 formation energies 0.1 eV per atom below their measured enthalpies, and made volumes 5% too small, on average. Its competing phases and elements may have used any of our builds. Put on one zero, their energies agreed within 0.13 meV per atom in nine of ten, but about one magnetic run in fifty ended in another state."}, "notes": ["The hull is built from a list of measured and predicted phases of these elements, in the same method. Most of those were relaxed by a learned potential and then loosely by DFT, which in a few left the potential's cell as it was.", "The formation energy leaves out zero-point energy, which matters with so much hydrogen, and in our tests those of compounds rich in N–H bonds lay 0.06 to 0.19 eV per atom below their measured enthalpies.", "The cohesive energy is relative to free atoms, and not to free molecules.", "An organic compound can lie far above the hull and still keep, since its bonds change only over high barriers.", "The groups are judged by their atoms' distances, and leave out bonds to metals.", "A label such as C1 counts that element's sites, in the structure's order.", "The formation energy is relative to graphite, H₂ molecules, O₂ molecules and N₂ molecules.", "In a crystal of molecules, the gap in r²SCAN+rVV10 was typically 35 to 45% narrower than by G₀W₀ in our tests."], "structure": {"cell": {"a": 4.763, "b": 5.114, "c": 13.035, "beta": 102.75}, "sites": [["C", "4e", 0.0014, 0.0476, 0.0552], ["C", "4e", 0.1893, 0.1074, 0.8908], ["H", "4e", 0.0664, 0.7527, 0.4462], ["H", "4e", 0.1152, 0.6397, 0.2663], ["H", "4e", 0.2206, 0.0388, 0.1036], ["H", "4e", 0.3614, 0.1008, 0.7609], ["H", "4e", 0.3983, 0.055, 0.5661], ["O", "4e", 0.5029, 0.071, 0.3797], ["N", "4e", 0.1919, 0.0407, 0.7898], ["N", "4e", 0.3306, 0.1991, 0.4402]], "relaxed_in": "r²SCAN+rVV10", "before_relaxation": {"source": "a measured one from the Crystallography Open Database", "space_group": "P2_1/c", "cell": {"a": 4.855, "b": 5.171, "c": 13.244, "beta": 100.94}, "sites": [["C", "4e", 0.0002, 0.0434, 0.0548], ["C", "4e", 0.19, 0.1133, 0.892], ["H", "4e", 0.0483, 0.7289, 0.4389], ["H", "4e", 0.1126, 0.6287, 0.2608], ["H", "4e", 0.2064, 0.0389, 0.1011], ["H", "4e", 0.3607, 0.1205, 0.7608], ["H", "4e", 0.4106, 0.0709, 0.5802], ["O", "4e", 0.4983, 0.0705, 0.3793], ["N", "4e", 0.1944, 0.0521, 0.792], ["N", "4e", 0.3274, 0.1991, 0.4412]]}}, "values": {"formation_energy_eV_per_atom": -0.237, "energy_above_hull_meV_per_atom": 267, "cohesive_energy_eV_per_atom": 4.19, "band_gap_eV": 4.66, "gap_is_direct": false, "least_direct_gap_eV": 4.76, "density_g_per_cm3": 1.57, "volume_Å3_per_atom": 7.74, "magnetic_order": "none", "covalent_groups_of_non_metals_per_formula_unit": {"C4H10N4O2": 1}, "dimensions_of_bonding": 0, "is_polar": false, "nearest_neighbours_Å": {"H–O": 0.99, "H–N": 1.01, "C–H": 1.1, "C–N": 1.29}, "neighbours": {"C1": "2 H at 1.10 Å (107° apart) and 2 C at 1.49 and 1.52 Å (C–C–C 113°)", "C2": "2 N at 1.29 and 1.36 Å and 1 C at 1.49 Å", "H1 and H3": "1 C at 1.10 Å", "H2": "1 N at 1.01 Å, facing 1 N at 2.21 Å (N–H···N 160°)", "H4": "1 N at 1.01 Å, facing 1 O at 2.25 Å (N–H···O 125°)", "H5": "1 O at 0.99 Å, facing 1 N at 1.76 Å (O–H···N 153°)", "O": "1 H at 0.99 Å and 1 N at 1.42 Å", "N1": "2 H at 1.01 Å (115° apart) and 1 C at 1.36 Å", "N2": "1 C at 1.29 Å and 1 O at 1.42 Å (C–N–O 112°)"}, "lowest_mixture_of_other_formulas": [{"formula": "NH4CH2O2N", "space_group": "Ibam", "share_of_atoms": 0.55, "formation_energy_eV_per_atom": -0.731, "structure_is_from": "the Materials Project"}, {"formula": "NH3", "space_group": "P2_13", "share_of_atoms": 0.2, "formation_energy_eV_per_atom": -0.365, "structure_is_from": "the Materials Project"}, {"formula": "C3H6N6", "space_group": "P2_1/c", "share_of_atoms": 0.125, "formation_energy_eV_per_atom": -0.23}, {"formula": "C", "share_of_atoms": 0.125}], "energy_above_that_mixture_meV_per_atom": 267}, "measured": ["Measured at 173 K: a = 4.855 Å, b = 5.171 Å, c = 13.244 Å and β = 100.94° (Bruton et al., New Journal of Chemistry, 2003; COD 7050552). The relaxed volume is 5.1% smaller. In the measured cell, the relaxed fractional coordinates put every atom but H within 0.07 Å of its measured place, and every H within 0.21 Å. A measured place of H is often rough, above all where it was found with X-rays, which hardly see H and put it too near the atom that it is bonded to.", "Measured: volume 8.16 Å³/atom (173 K, diffraction)."], "notes_on_the_results": {"notes": ["DFT reaches this structure both by itself and after a learned potential has taken the relaxation's first steps. No distortion of lower symmetry was looked for, except any that an order of spins or orbitals brings, so the crystal may be unstable against one.", "Its volume ends 5% smaller than in the measured structure from which it began. The calculation leaves out thermal and zero-point expansion.", "The strongest bonds, judged by their lengths, form separate C₄H₁₀O₂N₄ groups, and the shortest contact between those is H–N at 1.76 Å. Between atoms other than H it is O–N at 2.69 Å.", "Another structure of this formula, a measured one (COD 4503129) in space group P-1, made of separate CH₄ON₂ and C₃H₆ON₂ groups, lies 200 meV per atom below the crystal. That structure has a formation energy of −0.436 eV per atom and 8.1 Å³ per atom, and is listed with 40 atoms in its primitive cell. On its own mesh of k-points, that structure's gap is 5.3 eV in r²SCAN+rVV10.", "The relaxed crystal is itself among the listed phases, and the Materials Project or the COD lists a sample in its space group.", "No moments survive from a start with parallel spins.", "The band gap is indirect, from a point near k = (0.17, 0, −0.09) to the zone-boundary point k = (0, 0.5, 0.5). The least direct gap lies at a point near k = (0.27, 0, −0.42). Here k is in the reciprocal axes of the conventional cell."]}, "run_times": {"relaxation_and_ground_state": ["The learned potential PET-MAD, first guess at the structure, which DFT may not use (40 atoms): 36 s on 4 vCPUs (AMD EPYC).", "r²SCAN+rVV10 single point, 2 runs (40 atoms, 40 k-points, spin-polarised): 9 to 18 s each on 16 vCPUs (Intel Xeon).", "r²SCAN+rVV10 relaxation, 4 runs (40 atoms): from 6 s (24 k-points, 8 steps) to 23 s (40 k-points, 14 steps) on 16 vCPUs, summing to 69 s.", "r²SCAN+rVV10 single point with band energies, 3 runs (40 atoms, 40 k-points): from 5 s (bands at 41 k-points) to 22 s (bands at 78 k-points) on 16 vCPUs, summing to 36 s.", "Together these used 38 vCPU-minutes."]}}